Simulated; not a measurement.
{"formula": "Rb3At2Br", "space_group": "Immm", "property": "spin–orbit splittings at the band edges", "method": {"name": "r²SCAN with spin–orbit coupling", "program": "dft", "known_error": "In our tests on 11 semiconductors with no atom heavier than tellurium, r²SCAN's split-off energies were typically 5% under the measured ones (in Carrier and Wei, arXiv:cond-mat/0403409), while its gaps are usually too narrow, and its spin splittings have had only one test against measurement (Sakano et al., arXiv:1205.3005)."}, "notes": ["The bands, and so the gap, were made self-consistent with spin–orbit coupling, with no atom moved.", "The crystal has an inversion, which with time reversal keeps every level twofold, so no band's spins are split.", "The remaining notes are on the crystal's structure and ground state.", "Nearly all the compounds of At from which the hull is built are copies of like elements' compounds, so a missing competing phase is likelier than usual.", "Spin–orbit coupling, left out unless a result names it, is strong in At. In our r²SCAN tests it raised four astatides' formation energies by 0.2 eV per At atom, lowered KAtF₄'s by as much, and narrowed the astatides' gaps by up to 0.9 eV.", "The gap in r²SCAN+rVV10 is typically 20 to 30% too narrow, by our tests.", "With spin–orbit coupling a gap in r²SCAN+rVV10 is usually too narrow, so it needn't be nearer the real one than the gap without."], "caution": "Some of these results are doubtful; see the notes after them.", "structure": {"cell": {"a": 5.105, "b": 7.296, "c": 15.459}, "sites": [["Rb", "2a", 0, 0, 0], ["Rb", "4i", 0, 0, 0.3492], ["At", "4j", 0.5, 0, 0.1721], ["Br", "2d", 0.5, 0, 0.5]], "relaxed_in": "r²SCAN+rVV10", "starting_structure": "a guess, made by putting other elements into another crystal's structure, with its cell estimated from like compounds, by learned potentials and a fit to DFT's volumes"}, "values": {"r²SCAN_gap_without_the_coupling_eV": 3.72, "r²SCAN_gap_with_the_coupling_eV": 2.96, "valence_top_at": "Γ", "conduction_bottom_at": "Γ", "valence_spin_splitting_meV": 0, "valence_spin_splitting_coefficient_α_eV_Å": 0, "conduction_spin_splitting_meV": 0, "conduction_spin_splitting_coefficient_α_eV_Å": 0}, "ground_state": {"method": "r²SCAN+rVV10", "program": "dft", "energy_above_hull_meV_per_atom": 15, "magnetic_order": "none"}, "notes_on_the_results": {"notes": ["Without the coupling, the valence edge at Γ has three levels within 227 meV. With it, the second pair of levels there lies 181 meV lower than the first, and the third 525 meV lower. The closest fit to one threefold level has a split-off energy of 402 meV. That doesn't count as a value, since without the coupling another level lies only 111 meV beyond them, and may be among those pairs.", "Without the coupling, the conduction edge isn't a threefold level that lies clear of the other bands, so it gets no split-off energy."]}, "run_times": {"this_property": ["r²SCAN single point, 2 runs (6 atoms): 18 s (135 k-points) and 20 s (48 k-points) on 4 vCPUs (Intel Xeon).", "r²SCAN single point with band energies, 2 runs (6 atoms, 48 k-points): 14 s (bands at 4 k-points) and 38 s (bands at 60 k-points) on 4 vCPUs (Intel Xeon).", "r²SCAN+SOC single point with band energies (6 atoms, 48 k-points, with a search for the band edges over many further k-points): 43 s on 16 vCPUs (AMD EPYC).", "Together these used 17 vCPU-minutes."]}}